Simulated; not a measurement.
{"fragment": "CH3C(CH3)O", "formula": "C3H6O", "face": "Ti₅Si₃(0001)", "about": "Part of a network of reactions for the thermal atomic layer deposition of Ti5Si3 on itself. The slab was cut from the crystal at rev-vdW-DF2's lattice (a = 7.444, c = 5.105 Å), and is 7.7 Å thick, with its lowest 53% of atoms held and Si and Ti outermost. In rev-vdW-DF2 it had the lowest surface energy of 13 endings of 3 low-index faces that aren't polar, each in its smallest cell, at chemical potentials midway between those of the film's equilibria with its two neighbouring solids. It's a magnet in rev-vdW-DF2, with up to 0.3 μB on an atom, and the learned potentials that proposed its structures take no spin. In rev-vdW-DF2's tests of this slab with Cl, CO and an adatom, a finer k-mesh than the energies' moved an energy of adsorption by up to 0.005 eV (0.2%), and more held layers by 0.08 eV (3.8%), where the percentages are of those energies' mean size. The moments lie in the slab's held underside, and the calculated crystal has none. They vary by a few μB a cell with the method and the k-mesh, at little cost in energy. r²SCAN+rVV10 would make the clean slab a stronger magnet, and 10 meV an atom lower than without spin, but that state isn't used.", "method": "Plane-wave PAW DFT. rev-vdW-DF2 made the structures and vibrations, from starts that learned potentials proposed, and r²SCAN+rVV10, optB88-vdW and RPBE are single points on those structures. optB88-vdW is close kin to rev-vdW-DF2, so their agreement shows little, and RPBE has no dispersion, so it binds large fragments too weakly. A star marks what is adsorbed. Each fragment is alone in its cell on a clean face, where a film that grows is crowded and rough. Energies are electronic, with no zero-point energy unless they say so. The slab is Ti54Si36, with its lowest 48 atoms held, in a cell of 1.44 nm² by 25 Å, with a dipole correction. Its k-mesh is 2×2 shifted for structures and 3×3 shifted for energies, which are extrapolated from a Gaussian smearing of 0.2 eV. Each energy had a search for lower electronic states. rev-vdW-DF2's also tested for a magnet, and the other methods have spin only where it found one. Free molecules and solids were relaxed in rev-vdW-DF2 too, in cells and meshes of their own, and each method has one cutoff for them and the slab. Atoms count as bonded within 1.22 times the sum of their covalent radii plus 0.1 Å, and hollows of different stacking aren't told apart. Wavenumbers are with the slab held still, so by the reduced mass the stretch of a bond to one of its atoms is too low, by up to about half where that atom is much the lighter.", "search": "The learned potential PET-MAD relaxed 112 starts, which were made by docking it at random sites. It then tried 64 changes to the lowest. Another learned potential relaxed 144 more starts. DFT relaxed 5 of the proposed structures.", "known_errors": ["Against 9 binding energies of H, O and small molecules on Ru, Rh and Ir, derived from measurements, the mean absolute error was 0.33 eV (29% of the mean size) in rev-vdW-DF2, 0.49 (43%) in r²SCAN+rVV10, 0.33 (29%) in optB88-vdW and 0.29 (25%) in RPBE. In rev-vdW-DF2, all of them were too strong. RPBE's error is mostly that of NH₃ and two alkanes, which it binds too weakly or not at all. In rev-vdW-DF2, 7 differences between them of over 0.2 eV (0.61 on average) were 25% off, and 100% had the right sign. So rev-vdW-DF2 missed our pass mark (0.2 eV and 25%, with differences under 50% off and 85% right in sign). Trends between faces are barely tested. No measured case had a halogen, a precursor or a large ligand, or was on Mo or a compound.", "A random 75 early fragments were searched again, about three times as hard and from another seed. In rev-vdW-DF2 that found a state over 0.1 eV lower (3% of a mean formation energy) in 6 of them, by at most 0.8 eV. The larger ones among them had had about 50 to 65 starts on PET-MAD, where later ones have 112."], "adsorption_energy_eV": {"reaction": "CH3C(CH3)O(g) → CH3C(CH3)O*", "rev-vdW-DF2": -2.72, "r²SCAN+rVV10": -2.88, "optB88-vdW": -2.76, "RPBE": -1.5, "range": "1.38 eV, 56% of their mean size (0.16 eV without RPBE)", "signs": "agree"}, "formation_energy_eV": {"reaction": "3 CH4(g) + H2O(g) → CH3C(CH3)O* + 4 H2(g)", "rev-vdW-DF2": 0.14, "r²SCAN+rVV10": 0.35, "optB88-vdW": 0.06, "RPBE": 1.68, "range": "1.62 eV, 291% of their mean size (0.29 eV without RPBE)", "signs": "agree"}, "desorption": {"about": "Whole, by detailed balance with an ideal gas, assuming that every collision sticks with no barrier, on 15 sites a nm². It may react sooner. The adsorbate's atoms vibrate harmonically on a rigid slab, with imaginary modes and those under 50 cm⁻¹ raised to that, which understates the entropy of what is loosely bound.", "°C": [200, 300, 400], "rev-vdW-DF2_zero_point_change_on_adsorbing_eV": 0.02, "free_energy_of_adsorption_at_10_Pa_eV": {"rev-vdW-DF2": [-1.34, -1.06, -0.78], "r²SCAN+rVV10": [-1.5, -1.22, -0.94], "optB88-vdW": [-1.37, -1.09, -0.81], "RPBE": [-0.12, 0.17, 0.44]}, "log10_rate_constant_per_s": {"rev-vdW-DF2": [-10.3, -5.3, -1.9], "r²SCAN+rVV10": [-12.0, -6.7, -3.1], "optB88-vdW": [-10.6, -5.6, -2.1], "RPBE": [2.8, 5.4, 7.3], "range": [14.8, 12.1, 10.4], "range_without_RPBE": [1.7, 1.4, 1.2]}}, "in_rev-vdW-DF2": {"bonded": "C to 1 Ti; O to 3 Ti", "bonds_to_the_slab_Å": {"C5–Ti(s)": [2.18], "O10–Ti(s)": [2.05, 2.05, 2.14]}, "own_bonds_Å": {"C1–C5": 1.52, "C5–C6": 1.52, "C5–O10": 1.47}, "bader_charge_e": -1.08, "bader_charges_e": {"C1": 0.01, "C5": 0.09, "C6": 0.01, "O10": -1.18}, "work_function_eV": {"clean": 4.54, "with_it": 4.3}, "d_band_centre_of_the_bonded_atoms_when_clean_eV": 0.95, "moment_of_the_cell_μB": {"clean": 2.07, "with_it": 3.17}, "largest_move_of_a_slab_atom_Å": 0.24, "wavenumbers_cm-1": "57 108 140 176 204 265 270 318 431 492 498 669 892 903 969 1044 1137 1140 1341 1356 1409 1415 1429 1434 2873 2876 2955 2967 3001 3003", "poses_and_their_eV_above_it_on_the_structures_mesh": [["C to 1 Ti; O to 3 Ti", 0.0], ["C to 1 Ti (×2); H to 1 Ti; O to 3 Ti", 0.0], ["C to 1 Ti (×2); H to 1 Ti (×2); C to 3 Ti; O to 1 Ti", 0.09]], "structure_Å": "C1 0.00 0.00 2.88; H2 0.05 0.84 3.60; H3 -0.93 0.08 2.31; H4 -0.06 -0.93 3.47; C5 1.23 -0.04 2.01; C6 2.48 0.09 2.86; H7 2.65 -0.84 3.42; H8 3.39 0.27 2.26; H9 2.38 0.91 3.59; O10 1.19 1.03 0.99; Ti(s) 1.20 -0.87 -0.02; Ti(s) -0.33 1.76 -0.17; Ti(s) 2.73 1.76 -0.16"}, "doubts": ["Some of these results are doubtful; see the notes after them."], "notes_on_the_results": {"doubts": ["It has no spin in r²SCAN+rVV10, which would make the slab a stronger magnet. Its energy includes rev-vdW-DF2's change with spin less the clean slab's, of -0.03 eV.", "It had the program's warning on its electronic state: unconfirmed state."]}, "run_times": ["a search for a fragment's poses with the learned potential PET-MAD (100 atoms): 668 s on 16 vCPUs (AMD EPYC).", "relaxations with a learned potential, and not DFT (100 atoms): 28 s on one shared H100.", "rev-vdW-DF2 relaxation of a slab, 6 runs (90 to 100 atoms): 360 to 2,043 s each on 16 vCPUs (AMD EPYC, Intel Xeon).", "rev-vdW-DF2 single point on a slab, with a search for lower electronic states, 6 runs (90 to 100 atoms): 38 to 9,352 s each on 16 vCPUs (AMD EPYC, Intel Xeon).", "r²SCAN+rVV10 single point on a slab, with a search for lower electronic states, 2 runs (90 to 100 atoms): 286 to 334 s each on 16 vCPUs (Intel Xeon).", "optB88-vdW single point on a slab, with a search for lower electronic states, 2 runs (90 to 100 atoms): 889 to 1,088 s each on 16 vCPUs (AMD EPYC, Intel Xeon).", "RPBE single point on a slab, with a search for lower electronic states, 2 runs (90 to 100 atoms): 1,175 to 1,623 s each on 16 vCPUs (AMD EPYC).", "rev-vdW-DF2 force constants of an adsorbate by finite differences in the DFT code, 2 runs (100 atoms): 1,165 to 2,471 s each on 16 vCPUs (AMD EPYC, Intel Xeon)."]}